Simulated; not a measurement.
{"formula": "CaAcOsO6", "space_group": "P312", "property": "orbital make-up of the electronic states", "method": {"name": "r²SCAN, with Löwdin's projections of the states", "program": "our DFT code", "known_error": "In our tests on 61 crystals, our DFT code and VASP agreed within 0.05 eV on a centre and 1 point on a share nine times in ten, but another choice of orbitals often changes a share by 10 to 60% of itself, and typically moves a centre by 0.1 eV, or by 0.3 for an early metal's d and 0.7 for a metal's p."}, "notes": ["Our DFT code projects the states on free atoms' orbitals, made orthogonal by Löwdin's method, and our own script averages over energy, so counts and shares are approximate.", "A shell's centre is the mean energy of the middle 80% of its filled states, over all its element's atoms, and its marks are the means around their 10% and 90% points. Its count includes its share of the bonds, so a formally empty shell has one too.", "What a shell has below the lowest energy that is counted, as in the 2s bands of N, O and F, is left out, so its count can be short.", "Energies are from the Fermi level, and states are counted down to −12 eV. A shell may have gaps between its marks, so its centre is a mean and needn't be a level. Weight in a distant band can pull a mark far out, and the centre too.", "Densities of states are of both spins, and are converged to about 5%, except beside narrow peaks and in dips. Those at the Fermi level are averaged over about 0.1 eV, so beside a steep edge they take in its tail.", "The rest of the states lies in shells that aren't named, such as most elements' outer s, or in no orbital, as between the atoms. Most metals' empty p shells aren't projected on, so their neighbours' counts and shares take in part of that weight.", "The empty d shell of Ca is projected on for the shares, and not for the counts.", "The d shells of Ca and Ac are wide enough to take in part of the neighbours' states, so their weight in the filled states and at the Fermi level can be too high.", "The f shell of Ac is empty in the free atom, so its count is mixed in from other states, and its weight in the filled states and at the Fermi level depends much on the projection.", "These states are calculated without spin–orbit coupling, which would split Os 5d.", "The remaining notes are on the crystal's structure and ground state.", "Without a U, r²SCAN can turn an insulating oxide or halide with moments into a metal.", "The magnetic orders were compared without spin–orbit coupling, which is strong on Os, and can change which is lowest.", "r²SCAN can give a metal moments that are too large, or that the real one lacks, and can choose the wrong order."], "caution": "The crystal's structure or ground state is in some doubt; see the notes after the results.", "structure": {"cell": {"a": 5.555, "c": 5.151}, "sites": [["Ca", "1a", 0, 0, 0], ["Ac", "1d", "1/3", "2/3", 0.5], ["Os", "1e", "2/3", "1/3", 0], ["O", "6l", 0.388, 0.0564, 0.7902]], "relaxed_in": "r²SCAN", "starting_structure": "a calculated one from the Alexandria database"}, "values": {"filled_shells": {"Ac 6d": {"electrons_per_atom": 1.0, "centre_eV": -3.99, "lower_mark_eV": -6.9, "upper_mark_eV": -1.5}, "Ac 5f": {"electrons_per_atom": 0.4, "centre_eV": -3.45, "lower_mark_eV": -6.4, "upper_mark_eV": -2.0}, "Os 5d": {"electrons_per_atom": 4.8, "centre_eV": -6.42, "lower_mark_eV": -7.0, "upper_mark_eV": -2.8}, "O 2p": {"electrons_per_atom": 4.8, "centre_eV": -3.51, "lower_mark_eV": -6.5, "upper_mark_eV": -1.9}}, "states_at_the_fermi_level_per_eV_per_atom": 0.55, "mean_states_per_eV_per_atom_in_ranges_from_the_fermi_level": {"−1.5 to 0 eV": 0.075, "−0.3 to 0 eV": 0.37, "0 to 0.3 eV": 0.55, "0 to 1.5 eV": 0.37}, "shares_at_the_fermi_level_percent": {"O 2p": 45, "Os 5d": 45, "Ac 6d": 4, "Ca 3d": 1, "Ac 5f": 1, "the rest": 3}, "states_at_the_fermi_level_per_eV_per_atom_of_its_element": {"Ca 3d": 0.071, "Ac 6d": 0.2, "Ac 5f": 0.061, "Os 5d": 2.22, "O 2p": 0.37}}, "ground_state": {"method": "r²SCAN", "program": "our DFT code", "energy_above_hull_meV_per_atom": 33, "magnetic_order": "ferromagnetic"}, "notes_on_the_results": {"notes": ["Within 1.5 eV of the Fermi level the density of states, per eV and atom and averaged over about 0.1 eV, is highest (0.67) at +0.70 eV. It stays above half of that from −0.18 to +1.03 eV. Unaveraged, it is under 0.002, as in a gap or a very light band, from about −1.53 to −0.38 eV.", "The remaining notes are on the crystal's structure and ground state.", "The Os ions lie on a symmetry axis and, by a rough count from the net moment, may have their d level partly filled. Uniform strains that split it led to no clearly lower state, but no run started from a Jahn–Teller distortion that alternates from ion to ion. So r²SCAN could have missed a gap that needs such a distortion, or an order of the orbitals or charges.", "Spin–orbit coupling takes the ground state's density of states at the Fermi level from 0.55 to 0.43 per eV per atom."]}, "run_times": {"this_property": ["Our DFT code, r²SCAN single point with density of states, 2 runs (9 atoms, 448 k-points, 2,548-point k-mesh for the density of states, spin-polarised): 31 to 32 s each on 16 vCPUs (AMD EPYC).", "Of these, the runs added for the analysis of the shells (methods run: r²SCAN) used 8.3 vCPU-minutes.", "Of these, the runs added for the analysis of the Fermi level (methods run: r²SCAN) used 8.5 vCPU-minutes.", "A calculation may also rest on runs that weren't added for it."]}}